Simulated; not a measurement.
{"formula": "Sc4Hf3ZrN8", "space_group": "R-3m", "property": "optical response and colour of a metal", "method": {"name": "r²SCAN", "program": "dft", "known_error": "In our tests on 21 metals, its reflectance near 633 nm missed the measured one by 4 percentage points in the median, but by 19 to 28 in copper, TiN and AuAl₂, and in an earlier test by 38 in VN."}, "notes": ["The spectrum is that of independent particles, without local fields or spin–orbit coupling. The free electrons' damping isn't calculated, but taken as 0.1 eV. The transitions between bands are smeared by 0.1 eV, and their lifetimes, which would smooth peaks and dips, are left out.", "A reflectance is a flat surface's at normal incidence, and the colour is that of its mirror reflection in daylight. They and ε are means over polarisations. The film is free-standing and has that mean ε, and the sunlight is AM1.5G. The sphere is far smaller than the wavelength, and a value for a range is a mean over photon energy. The dip is the lowest clear local minimum from 390 to 750 nm, and its place is only rough.", "The lowest plasmon is taken as the first energy at which ε₁ rises through zero with an ε₂ under 2, or under 5 if that zero is sharp. The strongest peak of energy loss can lie far higher."], "values": {"unscreened_plasma_energy_of_free_electrons_eV": 6.52, "least_unscreened_plasma_energy_over_polarisations_eV": 6.43, "polarisation_of_plasmon_and_onset": "none, as they are those of the mean ε", "lowest_plasmon_eV": 2.48, "interband_onset_eV": null, "width_of_clear_window_above_plasmon_eV": 0.46, "reflectance_percent": {"450 nm": 4, "550 nm": 76, "633 nm": 89, "650 nm": 90}, "permittivity_at_633_nm": {"ε1": -5.2, "ε2": 0.87}, "dip_in_reflectance": {"wavelength_nm": 470, "reflectance_percent": 1}, "interband_ε2": {"0.5 eV": 1.8, "0.75 eV": 1.6, "1 eV": 1.5, "1.25 eV": 0.97, "1.5 eV": 0.64, "2 eV": 0.29, "3 eV": 1.6, "5 eV": 5.0}, "plasmonic_quality_−ε1/ε2_at_633_nm": 6.0, "colour_CIELAB": {"L*": 87, "a*": -1, "b*": 95, "C*": 95}, "sunlight_absorbed_by_an_opaque_piece_percent": 26, "daylight_through_a_10_nm_film_percent": 90, "width_of_hyperbolic_range_eV": 0.0, "absorption_of_a_small_sphere_in_water_um2_per_um3": {"400 to 700 nm": 45, "700 to 1350 nm": 2.5}, "mean_interband_ε2_from_800_to_2500_nm": 1.3}, "structure": {"cell": {"a": 6.388, "c": 15.654}, "sites": [["Sc", "3a", 0, 0, 0], ["Sc", "9e", 0.5, 0, 0], ["Hf", "9d", 0.5, 0, 0.5], ["Zr", "3b", 0, 0, 0.5], ["N", "6c", 0, 0, 0.2483], ["N", "18h", 0.1651, 0.8349, 0.0844]], "relaxed_in": "r²SCAN", "starting_structure": "a calculated one from the Alexandria database"}, "ground_state": {"method": "r²SCAN", "program": "dft", "energy_above_hull_meV_per_atom": 9, "magnetic_order": "none"}, "notes_on_the_results": {"notes": ["The free electrons' plasma energy is 6.52 eV (6.6 across c and 6.4 along c). With the transitions between bands, the lowest plasmon lies at 2.48 eV, where the mean ε₁ rises through zero and ε₂, with the free electrons' part, is 0.44.", "The mean ε₂ of the transitions between bands is already over 1 at 0.3 eV, the lowest energy that is looked at, so no onset is given. But it falls under 1 higher up. Counting only energies below 5 eV, it stays there longest from 1.24 eV, and that stretch ends at 2.94 eV. It stays under 1 from the plasmon up to 2.94 eV, which is a clear window of 0.46 eV.", "At 633 nm, depending on the polarisation, it reflects 90% across c and 87% along c, a contrast of 3 points.", "Between 0.5 and 5 eV, a small sphere of it in water absorbs with its most prominent peak at 2.10 eV, where its cross-section for each volume is 320 μm² per μm³ and ε is −3.5 + 0.65i. The sphere's plasmon needs ε₁ near −3.5 and a small ε₂."]}, "run_times": {"this_property": ["r²SCAN single point with independent-particle optics (16 atoms, 7×7×7 k-mesh, 190 bands, k·p interpolation between the k-points): 3.5 min on 4 vCPUs (AMD EPYC)."]}}